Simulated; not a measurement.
{"material": "amorphous SiO₂/largely crystalline HfO₂ with an oxide layer of 50% Al and 50% Ho, at 10.9×10¹⁴ cations/cm²", "family": "thinner and thicker dipole layers between amorphous silica and largely crystalline hafnia", "design": {"dopant": "Al", "codopant": "Ho", "share": 50, "cations": 12}, "added_cations_1e14_per_cm2": {"Al": 5.44, "Ho": 5.44}, "method": "Learned potentials made this structure. NEP89 quenched the two films, and PET-MAD relaxed them, and then, with every mass set to 25 u, melted the middle of the stack at 5000 K, held it at 3200 K for 4.5 ps, cooled it to 1400 K in 9 ps and then to 100 K, and relaxed it. r²SCAN in our DFT code at 500 eV (PAW, Γ point, dipole correction) then relaxed it for up to 12 steps, towards 0.12 eV/Å. Atoms tagged 0 stayed where the potentials put them, and those tagged 2 moved as one body. The undoped stacks' and crystalline oxides' values were calculated beforehand in our DFT code, with the same PAW files. A threshold shift is the vacuum step of a blank, which is the same stack with a layer of HfO₂, less this stack's. The learned potential is poor for open 4f shells, so it melted Y in place of Ho, and only the DFT relaxation tells the two apart. There Ho is trivalent, with its 4f electrons held in the core, so their levels are left out of the gap. The blank's layer has as many cations as this one. What HSE06 adds to the blank is taken from a blank with eight. No cell was tested for whether bonds still join the silica to the hafnia.", "check_against_measurements": "At this dose the method failed its check. With La, Al and Y, mean shifts from the blank were 0.37 V off, where predicting no shift gives 0.29, though the three came out in the measured order. From the stack with no layer, which wasn't the check's zero, they were 0.20 V off. The measured values were interpolated or scaled from other doses, and the other elements and quantities are unchecked at this one. Measured with Al alone, in other stacks: +40 mV for each 10¹⁴/cm² (Suarez-Segovia et al., IEEE Electron Device Letters), and +0.12 V for 0.56 nm of its oxide (Zheng et al., IEEE Transactions on Electron Devices, 2022). No measured shift was compared for Ho.", "limits": "There is no silicon channel, gate metal or fixed charge, and the layer was put at the interface by hand. The potentials have no explicit long-range electrostatics. PET-MAD's energies favour large dipoles more than r²SCAN's do, so it probably exaggerates differences between layers. The slab's free faces can set its gap. The melt's height is fixed by an assumed volume for each oxide, which the added thickness mostly repeats.", "note": "This is one small glass. Its step scatters from glass to glass by 0.6 to 1.2 V, depending on the layer, so only the mean of many is a prediction. A state's shares are as our DFT code divides it among the atoms, and another division would give other shares.", "caution": "Some of these results are doubtful; see the notes after them.", "zero_of_the_shifts": "The blank only adds HfO₂ to HfO₂, which should shift nothing, yet its vacuum step lies 0.41 ± 0.05 V from that of the stack with no layer, for an unknown cause. So the zero of these shifts is unsure by about that much, and those from the blank were mostly more negative than the measured ones. This layer's mean shift is negative from the blank and positive from the stack with no layer, so the calculation doesn't show which way it moves a threshold.", "threshold_shift_of_all_cells_V": {"mean": -0.282, "standard_error": 0.087, "cells": 128, "mean_from_the_stack_with_no_layer": 0.128}, "r2SCAN": {"vacuum_step_hafnia_less_silica_eV": -1.632, "slab_gap_eV": 4.305, "highest_filled_state_shares": {"O": 0.95, "Si": 0.01, "Hf": 0.02, "Ho": 0.02, "Al": 0.01}, "lowest_empty_state_shares": {"O": 0.39, "Si": 0.0, "Hf": 0.61, "Ho": 0.0, "Al": 0.0}, "threshold_shift_V": 0.548, "largest_force_left_eV_per_angstrom": 0.089, "dopants": {"Al": {"effective_coordination_number": 4.27, "oxygen_bond_angstrom": 1.808, "share_of_its_oxygens_on_Si": 0.21, "share_of_its_oxygens_on_Hf": 0.62}, "Ho": {"effective_coordination_number": 4.97, "oxygen_bond_angstrom": 2.238, "share_of_its_oxygens_on_Si": 0.31, "share_of_its_oxygens_on_Hf": 0.58}}, "Si_O_Si_bridges": 43, "oxygens_on_one_Si": 10, "O_O_bonds": 0}, "structure_from_the_learned_potentials": {"cell_angstrom": [10.5, 10.5, 30.0], "elements": "O O O Si O O Si O O Si Si Si O O Si Si O Si O Si O Si Si Si O O Si O Si O O O Si Si O O Si O O Si O O Si O O O O O O O O O O Si O Si Si O O Si O O O O O O O O Si O O O O O O O Hf Hf Hf Hf Hf Hf O Hf O Hf O O O O Hf O Hf O O O Hf O O Hf O O O O O O Hf Hf O O O O Hf Hf O O O O O O O O O O Hf O O O O O Hf Hf Hf Hf O Hf O Hf O O O O O Hf O O O Ho O O O Al O Ho O O Al O Ho O Ho Ho O O Al O O O Al Al O Al O Ho", "tags": "100100001000001110111101111100100010100001000010111100110001100001110101211222212111111212221122221122111111212121212111212221212211222212121221111111111111111111111111111111", "positions_angstrom": [[9.013, 1.81, 15.316], [1.394, 6.51, 7.494], [8.62, 4.161, 5.236], [9.935, 7.616, 11.157], [8.257, 10.079, 8.776], [5.277, 7.773, 5.708], [3.845, 8.242, 6.276], [9.301, 0.424, 6.675], [4.895, 8.326, 10.221], [4.896, 7.31, 8.987], [1.675, 0.043, 8.862], [8.517, 4.153, 8.364], [9.757, 8.275, 7.408], [2.667, 0.768, 7.825], [8.198, 10.179, 10.404], [7.139, 2.425, 11.119], [5.766, 2.177, 11.991], [6.628, 7.547, 6.562], [4.671, 5.89, 9.763], [2.852, 0.234, 11.862], [4.068, 2.088, 9.968], [5.775, 6.864, 13.658], [4.367, 3.67, 6.279], [5.453, 9.084, 11.522], [9.284, 9.122, 10.999], [10.368, 4.192, 11.924], [8.994, 4.791, 11.348], [0.516, 7.82, 12.365], [2.022, 5.938, 6.111], [6.277, 7.185, 8.129], [6.783, 9.745, 10.977], [3.202, 4.806, 6.145], [3.911, 0.792, 6.814], [8.727, 9.536, 7.326], [6.54, 2.654, 9.596], [3.847, 7.892, 7.88], [9.176, 0.158, 15.302], [3.892, 2.138, 5.856], [4.679, 3.568, 7.868], [0.535, 7.675, 8.214], [0.061, 2.708, 6.405], [7.832, 3.707, 11.839], [7.195, 4.681, 5.907], [7.486, 8.92, 6.494], [1.434, 8.998, 8.458], [0.747, 5.16, 5.394], [4.424, 6.776, 14.658], [3.81, 9.864, 6.034], [0.063, 7.192, 9.708], [8.256, 1.22, 10.993], [5.769, 8.312, 12.91], [3.061, 1.812, 12.312], [7.202, 4.192, 7.445], [10.064, 4.243, 6.056], [8.934, 6.42, 11.662], [4.383, 5.674, 11.37], [5.148, 2.332, 8.797], [7.341, 6.294, 5.846], [0.371, 0.977, 8.661], [4.253, 2.58, 11.507], [2.111, 0.068, 10.43], [2.702, 7.331, 5.522], [9.688, 4.899, 7.507], [8.979, 2.593, 8.481], [5.714, 4.137, 5.429], [3.235, 6.65, 11.875], [3.942, 4.137, 11.581], [8.564, 4.855, 9.774], [9.943, 1.676, 7.529], [5.667, 5.826, 12.404], [5.21, 1.019, 7.81], [4.37, 10.206, 11.86], [9.832, 0.881, 24.764], [8.183, 4.997, 19.184], [6.759, 2.075, 20.231], [1.082, 3.274, 22.748], [2.835, 4.691, 23.229], [1.082, 2.028, 24.335], [8.088, 7.273, 24.339], [0.662, 3.35, 17.533], [6.334, 4.692, 23.228], [8.204, 3.484, 20.626], [4.355, 6.228, 19.537], [7.962, 8.57, 20.662], [6.44, 7.306, 20.283], [2.882, 0.258, 19.113], [7.122, 3.829, 16.518], [8.094, 8.522, 22.756], [4.375, 2.728, 15.82], [1.084, 5.802, 22.948], [9.835, 9.937, 23.242], [1.086, 8.523, 22.755], [0.927, 3.231, 20.691], [0.919, 4.572, 19.218], [9.838, 8.569, 24.718], [2.834, 8.571, 24.712], [8.084, 2.026, 24.334], [2.832, 3.324, 24.704], [5.234, 3.859, 18.653], [6.238, 5.702, 19.009], [9.833, 3.322, 24.709], [4.583, 0.553, 22.945], [10.124, 10.348, 14.05], [9.932, 4.876, 17.152], [6.319, 9.826, 21.122], [2.779, 9.627, 21.027], [4.328, 8.073, 20.636], [2.521, 5.906, 18.68], [4.585, 5.806, 22.94], [1.288, 8.1, 14.858], [6.331, 3.322, 24.699], [2.892, 4.039, 20.973], [2.832, 9.939, 23.238], [5.992, 0.481, 19.32], [2.838, 6.128, 24.757], [4.215, 1.369, 20.33], [8.086, 0.549, 22.949], [9.891, 4.514, 21.22], [9.702, 2.075, 20.595], [1.457, 1.887, 19.112], [2.833, 0.883, 24.76], [4.475, 1.202, 17.931], [1.081, 0.551, 22.95], [4.581, 3.279, 22.745], [6.333, 9.94, 23.237], [1.037, 9.615, 19.083], [6.335, 6.129, 24.756], [5.993, 6.634, 17.261], [8.089, 3.274, 22.747], [8.086, 5.802, 22.945], [8.224, 5.452, 15.882], [4.719, 3.235, 20.611], [4.582, 2.029, 24.329], [4.587, 7.275, 24.335], [9.834, 6.127, 24.761], [9.835, 4.689, 23.233], [6.786, 1.466, 17.435], [1.085, 7.274, 24.34], [6.324, 4.509, 21.081], [6.336, 8.571, 24.709], [9.755, 9.683, 21.079], [4.585, 8.528, 22.753], [6.331, 0.882, 24.758], [0.807, 8.25, 20.526], [2.555, 4.415, 17.24], [3.054, 7.183, 17.189], [1.38, 2.538, 15.845], [2.174, 6.469, 13.64], [2.527, 10.223, 17.114], [8.731, 7.029, 17.216], [7.728, 9.979, 15.206], [8.136, 2.375, 16.738], [9.787, 10.073, 16.761], [7.358, 8.718, 16.824], [4.545, 9.37, 19.147], [2.129, 10.055, 13.099], [9.643, 6.097, 18.565], [9.458, 7.277, 20.092], [1.107, 8.583, 16.935], [9.389, 4.736, 14.566], [9.796, 0.484, 19.059], [4.112, 0.343, 15.929], [7.743, 9.754, 18.931], [9.419, 2.336, 17.932], [4.598, 7.362, 16.364], [2.451, 7.114, 20.558], [5.202, 9.018, 16.246], [7.046, 6.631, 14.656], [2.832, 3.601, 15.668], [0.736, 9.138, 13.543], [2.14, 4.43, 14.286], [5.487, 2.779, 17.233], [0.786, 7.019, 18.517], [0.158, 3.245, 13.868]]}, "structure_after_r2SCAN": {"cell_angstrom": [10.5, 10.5, 30.0], "elements": "O O O Si O O Si O O Si Si Si O O Si Si O Si O Si O Si Si Si O O Si O Si O O O Si Si O O Si O O Si O O Si O O O O O O O O O O Si O Si Si O O Si O O O O O O O O Si O O O O O O O Hf Hf Hf Hf Hf Hf O Hf O Hf O O O O Hf O Hf O O O Hf O O Hf O O O O O O Hf Hf O O O O Hf Hf O O O O O O O O O O Hf O O O O O Hf Hf Hf Hf O Hf O Hf O O O O O Hf O O O Ho O O O Al O Ho O O Al O Ho O Ho Ho O O Al O O O Al Al O Al O Ho", "tags": "100100001000001110111101111100100010100001000010111100110001100001110101211222212111111212221122221122111111212121212111212221212211222212121221111111111111111111111111111111", "positions_angstrom": [[8.332, 1.494, 14.822], [1.394, 6.51, 7.494], [8.62, 4.161, 5.236], [9.809, 7.678, 11.026], [8.257, 10.079, 8.776], [5.277, 7.773, 5.708], [3.845, 8.242, 6.276], [9.301, 0.424, 6.675], [4.819, 8.326, 10.201], [4.896, 7.31, 8.987], [1.675, 0.043, 8.862], [8.517, 4.153, 8.364], [9.757, 8.275, 7.408], [2.667, 0.768, 7.825], [8.113, 10.168, 10.395], [7.085, 2.458, 11.116], [5.708, 2.33, 12.002], [6.628, 7.547, 6.562], [4.607, 5.862, 9.657], [2.804, 0.236, 11.862], [4.074, 2.028, 9.955], [5.257, 6.784, 13.539], [4.367, 3.67, 6.279], [5.347, 9.075, 11.509], [9.3, 9.216, 10.922], [10.348, 4.611, 11.891], [8.899, 4.972, 11.299], [0.457, 7.831, 12.144], [2.022, 5.938, 6.111], [6.277, 7.185, 8.129], [6.779, 9.586, 11.05], [3.202, 4.806, 6.145], [3.911, 0.792, 6.814], [8.727, 9.536, 7.326], [6.526, 2.694, 9.594], [3.847, 7.892, 7.88], [8.676, -0.134, 14.843], [3.892, 2.138, 5.856], [4.679, 3.568, 7.868], [0.535, 7.675, 8.214], [0.061, 2.708, 6.405], [7.966, 3.659, 11.795], [7.195, 4.681, 5.907], [7.486, 8.92, 6.494], [1.434, 8.998, 8.458], [0.747, 5.16, 5.394], [3.845, 6.539, 14.38], [3.81, 9.864, 6.034], [-0.035, 7.149, 9.641], [8.122, 1.191, 11.013], [5.313, 8.266, 12.886], [2.993, 1.802, 12.292], [7.202, 4.192, 7.445], [10.064, 4.243, 6.056], [8.696, 6.595, 11.549], [4.156, 5.628, 11.208], [5.148, 2.332, 8.797], [7.341, 6.294, 5.846], [0.371, 0.977, 8.661], [4.168, 2.58, 11.479], [2.022, 0.049, 10.46], [2.702, 7.331, 5.522], [9.688, 4.899, 7.507], [8.979, 2.593, 8.481], [5.714, 4.137, 5.429], [2.96, 6.57, 11.632], [3.71, 4.097, 11.44], [8.468, 4.913, 9.741], [9.943, 1.676, 7.529], [5.411, 5.786, 12.265], [5.21, 1.019, 7.81], [4.341, 10.294, 11.752], [8.954, 0.552, 24.299], [7.371, 4.655, 18.733], [5.929, 1.712, 19.702], [0.205, 2.945, 22.283], [1.958, 4.362, 22.764], [0.205, 1.7, 23.871], [7.211, 6.944, 23.874], [-0.13, 3.006, 17.143], [5.457, 4.364, 22.764], [7.338, 3.121, 20.158], [3.55, 5.832, 19.21], [7.141, 8.247, 20.189], [5.61, 6.967, 19.916], [2.07, -0.052, 18.681], [6.393, 3.495, 16.05], [7.216, 8.194, 22.292], [3.604, 2.376, 15.416], [0.207, 5.473, 22.484], [8.958, 9.609, 22.777], [0.209, 8.194, 22.291], [0.05, 2.913, 20.244], [0.001, 4.305, 18.819], [8.961, 8.241, 24.254], [1.956, 8.243, 24.247], [7.206, 1.698, 23.869], [1.955, 2.995, 24.239], [4.454, 3.522, 18.188], [5.429, 5.378, 18.623], [8.956, 2.994, 24.244], [3.706, 0.224, 22.48], [9.915, 10.159, 13.828], [9.186, 4.573, 16.761], [5.464, 9.485, 20.649], [1.91, 9.332, 20.593], [3.532, 7.74, 20.205], [1.722, 5.57, 18.351], [3.708, 5.477, 22.476], [1.054, 7.851, 14.59], [5.454, 2.994, 24.235], [2.022, 3.741, 20.479], [1.955, 9.611, 22.773], [5.188, 0.098, 18.81], [1.961, 5.8, 24.292], [3.364, 1.06, 19.883], [7.209, 0.221, 22.485], [9.004, 4.168, 20.773], [8.851, 1.741, 20.107], [0.625, 1.595, 18.667], [1.956, 0.554, 24.295], [3.705, 0.871, 17.494], [0.204, 0.222, 22.486], [3.704, 2.95, 22.281], [5.456, 9.612, 22.772], [0.225, 9.32, 18.644], [5.458, 5.8, 24.292], [5.216, 6.387, 16.956], [7.212, 2.945, 22.283], [7.209, 5.474, 22.48], [7.537, 5.157, 15.614], [3.848, 2.918, 20.12], [3.705, 1.7, 23.865], [3.71, 6.947, 23.87], [8.957, 5.799, 24.296], [8.958, 4.36, 22.769], [6.018, 1.082, 16.881], [0.208, 6.946, 23.875], [5.477, 4.15, 20.63], [5.459, 8.242, 24.244], [8.907, 9.374, 20.615], [3.708, 8.199, 22.288], [5.454, 0.554, 24.293], [-0.001, 7.952, 20.091], [1.788, 4.045, 16.953], [2.319, 6.887, 16.923], [0.597, 2.3, 15.426], [1.643, 6.17, 13.201], [1.742, 9.928, 16.69], [8.024, 6.758, 16.903], [7.341, 9.542, 14.543], [7.366, 2.013, 16.21], [9.094, 9.794, 16.374], [6.724, 8.413, 16.207], [3.686, 9.031, 18.712], [2.121, 10.044, 13.162], [8.901, 5.758, 18.228], [8.649, 6.931, 19.725], [0.374, 8.259, 16.577], [8.684, 4.627, 14.198], [8.967, 0.144, 18.581], [3.297, 0.016, 15.449], [6.947, 9.409, 18.448], [8.616, 1.997, 17.444], [3.849, 7.157, 16.092], [1.649, 6.816, 20.176], [4.513, 8.797, 15.89], [6.487, 6.647, 14.594], [2.11, 3.3, 15.361], [0.658, 9.062, 13.393], [1.492, 4.216, 14.03], [4.726, 2.403, 16.804], [0.014, 6.73, 18.162], [-0.482, 3.186, 13.577]]}, "notes_on_the_results": {"known_limit": "Where our DFT code holds a lanthanide's 4f shell in the core, it uses pslibrary's PAW files with an added f projector. That projector was set by agreement with VASP, so a repeat in VASP isn't wholly independent. "}, "run_times": ["melt and quench of 2 cells with the learned potential PET-MAD, 64 runs (174 atoms): 2,247 to 5,195 s each on 4 vCPUs (AMD EPYC, Intel Xeon).", "r²SCAN relaxation in our DFT code, 128 runs (174 atoms): 154 to 872 s each on 16 vCPUs (AMD EPYC, Intel Xeon).", "HSE06 single point in our DFT code, 4 runs (174 atoms): 819 to 1,365 s each on 16 vCPUs (AMD EPYC, Intel Xeon)."]}